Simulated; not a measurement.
{"formula": "CaSO4", "space_group": "Cmcm", "property": "point defect", "of": {"defect": "interstitial O"}, "method": {"name": "HSE06 supercell at one k-point, with the atoms held where r²SCAN left them after a search in PBEsol, and corrected for its size", "program": "VASP 6.6.1, with our DFT code for the band gap and the permittivities, and pydefect 0.10.1 for the correction", "known_error": "This sort of defect wasn't checked systematically, but donors' levels deeper than 0.1 eV were 0.3 eV from measured ones on average, and anion vacancies' 0.5 eV."}, "notes": ["Charges from +2 to −2 were calculated, in a supercell of 72 atoms whose images lie 9.9 Å apart. There, at one mean-value k-point, away from Γ, VASP relaxed 16 defect structures with PBEsol, and then, with r²SCAN, the best at each charge that the defect held. A relaxation stops, often at its first step in the second functional, once it is predicted to gain under 4 meV more in the first or 8 meV in the second, and that gain is counted. One that runs out of steps may have up to 50 meV left. The size correction (after Kumagai and Oba) uses a static permittivity of 5.8 to 7.3 by axis.", "Only its likeliest places were calculated, so a lower one may have been missed.", "The remaining notes are on the crystal's structure and ground state.", "The gap in r²SCAN is typically 20 to 30% too narrow, by our tests."], "caution": "Some of these results are doubtful; see the notes after them.", "values": {"stable_charges": null, "transition_levels": null}, "structure": {"cell": {"a": 7.005, "b": 6.203, "c": 7.011}, "sites": [["Ca", "4c", 0, 0.1495, 0.25], ["S", "4c", 0, 0.6531, 0.25], ["O", "8f", 0, 0.2036, 0.5813], ["O", "8g", 0.1702, 0.512, 0.25]], "relaxed_in": "r²SCAN", "starting_structure": "a measured one from the Crystallography Open Database"}, "ground_state": {"method": "r²SCAN", "program": "our DFT code", "energy_above_hull_meV_per_atom": 0, "magnetic_order": "none"}, "notes_on_the_results": {"notes": ["VASP then ran HSE06 on five of the defect's structures and on the perfect cell, with the atoms held. Those are the states that were stable in r²SCAN or might become so, and the hybrid hasn't tested any other charge. The valence-band top is the perfect cell's highest level, moved by r²SCAN's step from its k-point to the true top, and the gap of 8.1 eV is HSE06's by our DFT code.", "Its levels in HSE06 aren't settled, since not every run finished soundly.", "Counting from the valence-band top, the study from r²SCAN's energies, in the same gap, has (+1/0) at 1.47 eV; (0/−1) at 3.28 eV; (−1/−2) at 4.51 eV.", "These further numbers aren't settled. By HSE06's own states, at +1, 0, −1 and −2, (+1/0) lies 1.41 eV above the valence-band top, (0/−1) lies 3.46 eV above the valence-band top and (−1/−2) lies 3.52 eV below the conduction-band bottom."]}, "run_times": {"this_property": ["Our DFT code, r²SCAN single point (12 atoms, 72 k-points): 7 s on 4 vCPUs (AMD EPYC).", "Our DFT code, HSE06 single point (12 atoms, 32 k-points): 12 s on 16 vCPUs (AMD EPYC).", "Our DFT code, r²SCAN single point with band energies (12 atoms, 108 k-points, bands at 4 k-points): 8 s on 4 vCPUs (AMD EPYC).", "Our DFT code, r²SCAN DFPT Γ-point phonons, permittivity and Born charges with their ground state (12 atoms, 72 k-points, further k-points of its own for the field's response): 16 s on 16 vCPUs (AMD EPYC).", "pydefect, finite-size charge corrections, 18 runs: 2 to 4 s each on 4 vCPUs, summing to 41 s.", "Its runs, timed or not, include those on the perfect crystal, and the semilocal search for the defect's structures."]}}